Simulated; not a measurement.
{"formula": "CuMgInTe3", "space_group": "Cm", "property": "point defect", "of": {"defect": "interstitial H"}, "method": {"name": "r²SCAN+rVV10 supercell at one k-point, searched from several starting structures in PBEsol, corrected for its size, and set against HSE06's band edges", "program": "VASP 6.6.1, with our DFT code for the band edges and the permittivity, and pydefect 0.10.1 for the correction", "known_error": "Hydrogen's levels were 0.07 eV from measured ones on average in eight semiconductors; formation energies were 0.5 eV off for Schottky and Frenkel pairs, nearly all in halides, and a like calculation of neutral oxygen vacancies was 0.8 eV off."}, "notes": ["Charges from +1 to −1 were calculated, in a supercell of 48 atoms whose images lie 10.9 Å apart. There, at one mean-value k-point, away from Γ, VASP relaxed twelve defect structures with PBEsol, and then, with r²SCAN+rVV10, the best at each charge that the defect held. A relaxation stops, often at its first step in the second functional, once it is predicted to gain under 4 meV more in the first or 8 meV in the second, and that gain is counted. One that runs out of steps may have up to 50 meV left. The size correction (after Kumagai and Oba) uses a static permittivity of 10.5 to 11.0 by axis.", "H₂ is taken as no richer than at 1000 K and 1 bar, and all else is at 0 K.", "Only its likeliest places were calculated, so a lower one may have been missed. Only the nearest neighbours are listed, so longer bonds may be left out.", "The remaining notes are on the crystal's structure and ground state.", "r²SCAN+rVV10 puts Cu's and Ag's filled d levels too high, so such a compound's gap is typically 0.6 to 1.1 eV too narrow, and can close.", "With spin–orbit coupling a gap in r²SCAN+rVV10 is usually too narrow, so it needn't be nearer the real one than the gap without."], "values": {"host_band_gap_eV": 1.42, "stable_charges": [1, -1], "transition_levels": [{"charges": "+1/-1", "above_valence_band_eV": 0.64, "below_conduction_band_eV": 0.78}], "formation_energy_with_fermi_level_at_valence_band_top_eV": {"+1": 1.1, "0": 1.94, "-1": 2.38}, "formation_energy_with_fermi_level_in_mid_gap_eV": 1.67, "growth_for_these_energies": {"favours_the_defect": "most", "chemical_potentials_from_elements_at_0_K_eV": {"H": -0.71}, "in_equilibrium_with": ["H₂ gas at 1000 K and 1 bar"]}, "capture_of_a_carrier": {"charge_before": 0, "captures": "hole", "zero_phonon_line_eV": 0.84, "relaxation_energy_eV": 0.89, "mean_phonon_energy_meV": null, "huang_rhys_factor": null, "classical_barrier_to_nonradiative_capture_eV": null, "emission_peak_if_radiative_eV": null, "emission_width_at_300_K_eV": null}}, "structure": {"cell": {"a": 14.748, "b": 4.443, "c": 6.277, "beta": 115.18}, "sites": [["Cu", "2a", 0, 0, 0], ["Mg", "2a", 0.3384, 0, 0.3245], ["In", "2a", 0.6631, 0, 0.6373], ["Te", "2a", 0.1572, 0, 0.9131], ["Te", "2a", 0.4985, 0, 0.2042], ["Te", "2a", 0.8448, 0, 0.5957]], "relaxed_in": "r²SCAN+rVV10", "starting_structure": "a calculated one, made by putting other elements into a structure from the Materials Project or the Crystallography Open Database and relaxing it with the learned potential PET-OMat"}, "ground_state": {"method": "r²SCAN+rVV10", "program": "our DFT code", "energy_above_hull_meV_per_atom": 27, "magnetic_order": "none"}, "notes_on_the_results": {"notes": ["Aligned by the mean electrostatic potential, HSE06's valence-band top lies 0.45 eV below r²SCAN+rVV10's, and its conduction-band bottom 0.12 eV above r²SCAN+rVV10's, whose gap is 0.86 eV with the supercell's settings. These values leave out spin–orbit coupling, which narrows the ground state's gap by 0.12 eV. Unless it is said below, a deep level stays put while those edges move, so its depth changes by that edge's shift.", "The level (+1/−1) takes more than one electron at once (negative U), and there the charge 0 lies 0.20 eV higher.", "At a charge of +1, it has 1 Cu at 1.53 Å. At a charge of −1, it has 1 Cu at 1.60 Å and 2 Mg at 2.03 Å, and one Cu atom has moved 1.4 Å towards it.", "At a charge of 0 the defect can capture a hole from the valence-band top, which frees 0.84 eV. The atoms then rearrange, by 12.6 amu^½ Å in mass-weighted distance, and give 0.89 eV to phonons, which is more than that, so it gives off no light. An atom moves by 1.5 Å or more, so that distance is too long if a like site lies nearer. By the forces that set off that motion, the phonons' mean energy is 20 meV, and so the Huang–Rhys factor is 44. The two states' parabolas cross 0.00 eV up, which is the classical barrier to capture without light. Any error in HSE06's gap passes into these energies. This capture is at the level (+1/0), 0.84 eV above the valence-band top and 0.58 eV below the conduction-band bottom. That isn't among the levels above, since the state at a charge of 0 misses being stable by 0.20 eV where it comes nearest. In that state, with one unpaired electron and 36% of the atoms' spin on one Cu, it has 1 Cu at 1.60 Å, and one Cu atom has moved 1.1 Å towards it. One pair of parabolas doesn't describe so long a move, so the phonons' energy, the Huang–Rhys factor and the barrier can't be trusted. In our tests in GaN, this method's emission peaks were 0.15 to 0.9 eV too low."]}, "run_times": {"this_property": ["Our DFT code, r²SCAN single point, 2 runs (6 atoms): 12 s (48 k-points) and 22 s (192 k-points) on 4 vCPUs (AMD EPYC).", "Our DFT code, r²SCAN single point with band energies, 2 runs (6 atoms, 135 k-points): 18 s (bands at 22 k-points) and 35 s (bands at 164 k-points) on 4 vCPUs (AMD EPYC).", "Our DFT code, HSE06 single point with band energies (6 atoms, 72 k-points, bands at 3 k-points): 80 s on 16 vCPUs (AMD EPYC).", "Our DFT code, r²SCAN single point with band energies (6 atoms, 135 k-points, bands at 4 k-points): 12 s on 4 vCPUs (Intel Xeon 6975P-C).", "Our DFT code, r²SCAN DFPT Γ-point phonons, permittivity and Born charges with their ground state (6 atoms, 135 k-points, further k-points of its own for the field's response): 4.6 min on 4 vCPUs (Intel Xeon 6975P-C).", "pydefect, finite-size charge corrections, 18 runs: 2 to 5 s each on 4 vCPUs, summing to 51 s.", "Its runs, timed or not, include those on the perfect crystal, and any on an element, but not those behind its hull of competing phases."]}}